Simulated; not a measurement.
{"formula": "Pb4SnTeS4", "space_group": "R3m", "property": "orbital make-up of the electronic states", "method": {"name": "r²SCAN+rVV10, with Löwdin's projections of the states", "program": "our DFT code", "known_error": "In our tests on 61 crystals, our DFT code and VASP agreed within 0.05 eV on a centre and 1 point on a share nine times in ten, but another choice of orbitals often changes a share by 10 to 60% of itself, and typically moves a centre by 0.1 eV, or by 0.3 for an early metal's d and 0.7 for a metal's p."}, "notes": ["Our DFT code projects the states on free atoms' orbitals, made orthogonal by Löwdin's method, and our own script averages over energy, so counts and shares are approximate.", "A shell's centre is the mean energy of the middle 80% of its filled states, over all its element's atoms, and its marks are the means around their 10% and 90% points. Its count includes its share of the bonds, so a formally empty shell has one too.", "Energies are from the valence-band top, and states are counted down to −17 eV. A shell may have gaps between its marks, so its centre is a mean and needn't be a level. Weight in a distant band can pull a mark far out, and the centre too.", "The shares of the highest filled and the lowest empty state are means over any states that are degenerate with them. Those within 0.3 eV can differ, since a flatter band nearby can outweigh that state.", "The rest of the states lies in shells that aren't named, such as most elements' outer s, or in no orbital, as between the atoms.", "These states are calculated without spin–orbit coupling, which would split Pb 6p, Sn 5p and Te 5p, and could mix or swap the make-up of the band edges.", "The remaining notes are on the crystal's structure and ground state.", "Without spin–orbit coupling, the gap in r²SCAN+rVV10 of a compound of Pb, Bi or Po can be far wider than the real one, as it is in PbTe and Bi₂Te₃.", "With spin–orbit coupling a gap in r²SCAN+rVV10 is usually too narrow, so it needn't be nearer the real one than the gap without."], "values": {"filled_shells": {"Pb 6s": {"electrons_per_atom": 1.9, "centre_eV": -7.7, "lower_mark_eV": -10.0, "upper_mark_eV": -1.9}, "Pb 6p": {"electrons_per_atom": 1.6, "centre_eV": null, "lower_mark_eV": null, "upper_mark_eV": -1.7}, "Sn 5s": {"electrons_per_atom": 1.9, "centre_eV": -5.81, "lower_mark_eV": -9.3, "upper_mark_eV": -0.6}, "Sn 5p": {"electrons_per_atom": 1.8, "centre_eV": null, "lower_mark_eV": null, "upper_mark_eV": -1.7}, "Te 5s": {"electrons_per_atom": 1.7, "centre_eV": -11.15, "lower_mark_eV": -12.0, "upper_mark_eV": -7.4}, "Te 5p": {"electrons_per_atom": 4.4, "centre_eV": -2.52, "lower_mark_eV": -6.1, "upper_mark_eV": -0.9}, "S 3p": {"electrons_per_atom": 4.7, "centre_eV": -3.0, "lower_mark_eV": -6.0, "upper_mark_eV": -1.3}}, "shares_within_0.3_eV_of_the_valence_band_top_percent": {"S 3p": 36, "Te 5p": 16, "Pb 6p": 14, "Pb 6s": 13, "Sn 5s": 12, "Sn 5p": 4, "the rest": 5}, "shares_within_0.3_eV_of_the_conduction_band_bottom_percent": {"Pb 6p": 57, "Sn 5p": 10, "S 3p": 6, "Te 5s": 4, "Te 5p": 2, "Pb 6s": 2, "Sn 5s": 1, "the rest": 19}, "shares_of_the_highest_filled_state_percent": {"S 3p": 51, "Pb 6s": 20, "Te 5p": 14, "Sn 5s": 11, "Pb 6p": 1, "the rest": 2}, "shares_of_the_lowest_empty_state_percent": {"Pb 6p": 60, "Sn 5p": 12, "Te 5s": 5, "the rest": 22}}, "structure": {"cell": {"a": 4.259, "c": 52.004}, "sites": [["Pb", "3a", 0, 0, 0], ["Pb", "3a", 0, 0, 0.1942], ["Pb", "3a", 0, 0, 0.398], ["Pb", "3a", 0, 0, 0.7962], ["Sn", "3a", 0, 0, 0.5901], ["Te", "3a", 0, 0, 0.2938], ["S", "3a", 0, 0, 0.097], ["S", "3a", 0, 0, 0.4953], ["S", "3a", 0, 0, 0.6988], ["S", "3a", 0, 0, 0.8936]], "relaxed_in": "r²SCAN+rVV10", "starting_structure": "a calculated one from the Materials Project"}, "ground_state": {"method": "r²SCAN+rVV10", "program": "our DFT code", "energy_above_hull_meV_per_atom": 28, "magnetic_order": "none"}, "notes_on_the_results": {"notes": ["Part of Pb 6p lies far down, among the s bands, which pull its lower mark down to −12.9 eV, and can pull its centre too, which comes out at −4.59 eV, so neither is given as a value.", "Part of Sn 5p lies far down, among the s bands, which pull its lower mark down to −12.1 eV, and can pull its centre too, which comes out at −4.32 eV, so neither is given as a value."]}, "run_times": {"this_property": ["Our DFT code, r²SCAN+rVV10 single point with density of states (10 atoms, 8×8×8 k-mesh, 15×15×15 k-mesh for the density of states): 2.0 min on 16 vCPUs (Intel Xeon)."]}}